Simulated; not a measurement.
{"formula": "C11H20AuClN4O", "space_group": "P-1", "property": "Bader charges", "method": {"name": "r²SCAN+rVV10, with Bader's analysis of the density", "program": "our DFT code", "known_error": "In our tests on over 100 crystals, our DFT code's and VASP's mean charges of an element differed by 0.01 e in the median, and by about 0.3 e at most, in perchlorates, where our DFT code's match a calculation with all the electrons."}, "notes": ["Sites are numbered by element in the order of the structure's list, and are given only where an element's atoms differ by 0.05 e or more.", "A Bader charge is not an oxidation state: in a salt it's usually smaller, and in an alloy it also counts how the atoms share the space.", "Our own script averages the atoms' charges, and gives any maximum of the density on a bond between two like atoms of a non-metal or metalloid to those atoms.", "The values leave out spin–orbit coupling.", "The remaining notes are on the crystal's structure and ground state.", "In a crystal of molecules, the gap in r²SCAN+rVV10 was typically 35 to 45% narrower than by G₀W₀ in our tests."], "values": {"mean_charges_e": {"N": -1.34, "H": 0.1, "Au": 0.17, "C": 0.46, "O": -1.19, "Cl": -0.78}, "charges_of_unlike_sites_e": {"H1": 0.06, "H2": 0.17, "H3": 0.08, "H4": 0.15, "H5": 0.09, "H6": 0.09, "H7": 0.07, "H8": 0.05, "H9": 0.09, "H10": 0.06, "H11": 0.17, "H12": 0.06, "H13": 0.6, "H14": 0.05, "H15": 0.06, "H16": 0.05, "H17": 0.14, "H18": 0.0, "H19": -0.02, "H20": 0.05, "C1": 0.37, "C2": 0.32, "C3": 0.37, "C4": 0.9, "C5": 0.31, "C6": 0.31, "C7": 0.9, "C8": 0.39, "C9": 0.38, "C10": 0.33, "C11": 0.5}, "mean_basin_volumes_Å3": {"N": 10.7, "H": 5.9, "Au": 29.3, "C": 9.5, "O": 16.8, "Cl": 34.6}}, "structure": {"cell": {"a": 7.303, "b": 9.806, "c": 10.608, "alpha": 112.72, "beta": 90.05, "gamma": 98.42}, "sites": [["N", "2i", 0.1452, 0.2951, 0.1574], ["N", "2i", 0.2073, 0.168, 0.2727], ["N", "2i", 0.2857, 0.8291, 0.6617], ["N", "2i", 0.3412, 0.6999, 0.7762], ["H", "2i", -0.0115, 0.2614, 0.979], ["H", "2i", 0.0631, 0.4828, 0.3205], ["H", "2i", 0.0811, 0.4512, 0.0838], ["H", "2i", 0.1409, 0.3159, 0.4714], ["H", "2i", 0.1405, 0.9667, 0.3037], ["H", "2i", 0.1395, 0.9006, 0.5361], ["H", "2i", 0.1829, 0.0294, 0.7105], ["H", "2i", 0.2263, 0.3261, 0.9793], ["H", "2i", 0.2648, 0.5497, 0.8695], ["H", "2i", 0.3236, 0.1012, 0.4138], ["H", "2i", 0.3288, 0.6725, 0.461], ["H", "2i", 0.342, 0.7409, 0.9822], ["H", "2i", 0.3186, 0.2946, 0.6858], ["H", "2i", 0.3605, -0.0036, 0.239], ["H", "2i", 0.3219, 0.7136, 0.2152], ["H", "2i", 0.3648, 1.0053, 0.5973], ["H", "2i", 0.3973, 0.5032, 0.6109], ["H", "2i", 0.4624, 0.2042, 0.8238], ["H", "2i", 0.4765, 0.5983, 0.113], ["H", "2i", 0.5048, 0.6273, 0.8907], ["Au", "2i", 0.2546, 0.0015, 0.9681], ["C", "2i", 0.1123, 0.3767, 0.2914], ["C", "2i", 0.1083, 0.3361, 0.0431], ["C", "2i", 0.1515, 0.296, 0.3643], ["C", "2i", 0.203, 0.1654, 0.1442], ["C", "2i", 0.2404, 0.9483, 0.624], ["C", "2i", 0.2603, 0.0504, 0.3096], ["C", "2i", 0.2959, 0.834, 0.7908], ["C", "2i", 0.3245, 0.6951, 0.5685], ["C", "2i", 0.36, 0.6133, 0.6411], ["C", "2i", 0.3643, 0.6509, 0.8868], ["C", "2i", 0.4682, 0.7029, 0.2012], ["O", "2i", 0.4534, 0.2965, 0.6769], ["Cl", "2i", 0.04, 0.2953, 0.7038]], "relaxed_in": "r²SCAN+rVV10", "starting_structure": "a measured one from the Crystallography Open Database"}, "ground_state": {"method": "r²SCAN+rVV10", "program": "our DFT code", "energy_above_hull_meV_per_atom": 187, "magnetic_order": "none"}, "run_times": {"this_property": ["Our DFT code, r²SCAN+rVV10 single point with Bader charges (76 atoms, 60 k-points): 41 s on 16 vCPUs (AMD EPYC)."]}}